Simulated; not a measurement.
{"formula": "Fe2CoPt8", "space_group": "C2/m", "property": "plasma frequency and Fermi velocity", "method": {"name": "r²SCAN", "program": "The DFT code and BoltzTraP2 26.3.1", "known_error": "In our tests on 28 metals, its plasma frequencies missed the measured ones by 13% in the median and were mostly too high, most of all in the magnets Fe and FeSn, at 1.7 and 2.6 times the measured."}, "notes": ["BoltzTraP2 interpolated the bands from 7676 irreducible k-points. The sums over the Fermi surface are at 300 K, without spin–orbit coupling. The plasma frequency is Drude's, unscreened. All electrons are taken to have one mean free path λ, which isn't calculated. Correlations that make electrons heavier are left out.", "These are the figures of the magnetic order that is given, and can change much with that order.", "The remaining notes are on the crystal's structure and ground state.", "r²SCAN puts the magnetic metals Cr, Fe and Co too low in energy beside many of their compounds, so one that has been made can seem unstable, most of all where that element is among its competing phases.", "r²SCAN can give a metal moments that are too large, or that the real one lacks, and can choose the wrong order."], "values": {"plasma_frequency_eV": 3.79, "rms_fermi_velocity_1e5_m_per_s": 3.38, "resistivity_times_mean_free_path_1e-16_ohm_m2": 14.3, "lowest_plasma_frequency_eV": 3.54, "highest_plasma_frequency_eV": 3.98, "resistivity_times_mean_free_path_along_best_axis_1e-16_ohm_m2": 12.6, "resistivity_times_mean_free_path_along_worst_axis_1e-16_ohm_m2": 17.7, "spin_polarisation_of_current_percent": 36}, "structure": {"cell": {"a": 13.86, "b": 3.91, "c": 6.16, "beta": 106.22}, "sites": [["Fe", "4i", 0.2753, 0, 0.353], ["Co", "2a", 0, 0, 0], ["Pt", "4i", 0.0986, 0, 0.4543], ["Pt", "4i", 0.1804, 0, 0.9164], ["Pt", "4i", 0.3592, 0, 0.8054], ["Pt", "4i", 0.4542, 0, 0.2708]], "relaxed_in": "r²SCAN", "starting_structure": "a calculated one from the Alexandria database"}, "ground_state": {"method": "r²SCAN", "program": "dft", "energy_above_hull_meV_per_atom": 50, "magnetic_order": "ferromagnetic"}, "notes_on_the_results": {"notes": ["The plasma frequency is 3.98 eV at 2° from c, 3.83 along b and 3.54 at 2° from the normal to the bc plane, with a root mean square of 3.79.", "The resistivity times λ is 12.6 × 10⁻¹⁶ Ω m² along b, 13.6 at 11° from c and 17.7 at 11° from the normal to the bc plane, with a harmonic mean of 14.3.", "The mean plasma frequency is 3.12 eV for the majority spin and 2.14 eV for the minority spin, which add in squares. In these sums the two spins have 0.22 and 0.48 states per eV and atom, with root-mean-square velocities of 5.02 and 2.30 × 10⁵ m/s. With one relaxation time, the current's spin polarisation is 36%, in favour of the majority spin."]}, "run_times": {"this_property": ["r²SCAN single point with band energies, 40 runs (11 atoms, 600 k-points, spin-polarised): from 31 s (bands at 316 k-points) to 3.4 min (bands at 315 k-points) on 16 vCPUs, summing to 40 min.", "BoltzTraP2, band interpolation and Boltzmann transport, 4 runs (11 atoms): from 8 s (15 bands, 128 irreducible k-points) to 52 s (17 bands, 2,799 irreducible k-points) on 4 vCPUs (AMD EPYC), summing to 90 s.", "BoltzTraP2, band interpolation and Boltzmann transport (11 atoms, 17 bands, 7,676 irreducible k-points): 2.5 min on 32 vCPUs (AMD EPYC).", "Together these used 12 vCPU-hours."]}}